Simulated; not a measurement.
{"formula": "Cu4ZnS4", "space_group": "I-42m", "property": "optical response and colour of a metal", "method": {"name": "r²SCAN", "program": "dft", "known_error": "In our tests on 21 metals, its reflectance near 633 nm missed the measured one by 4 percentage points in the median, but by 19 to 28 in copper, TiN and AuAl₂, and in an earlier test by 38 in VN."}, "notes": ["The spectrum is that of independent particles, without local fields or spin–orbit coupling. The free electrons' damping isn't calculated, but taken as 0.1 eV. The transitions between bands are smeared by 0.1 eV, and their lifetimes, which would smooth peaks and dips, are left out.", "A reflectance is a flat surface's at normal incidence, and the colour is that of its mirror reflection in daylight. They and ε are means over polarisations. The film is free-standing and has that mean ε, and the sunlight is AM1.5G. The sphere is far smaller than the wavelength, and a value for a range is a mean over photon energy. The dip is the lowest clear local minimum from 390 to 750 nm, and its place is only rough.", "r²SCAN puts the filled d bands of Cu too high, so any transitions from them begin too low, in a true metal by some tenths of an eV.", "The lowest plasmon is taken as the first energy at which ε₁ rises through zero with an ε₂ under 2, or under 5 if that zero is sharp. The strongest peak of energy loss can lie far higher."], "values": {"unscreened_plasma_energy_of_free_electrons_eV": 4.07, "polarisation_of_plasmon_and_onset": "none, as they are those of the mean ε", "lowest_plasmon_eV": 1.79, "interband_onset_eV": null, "width_of_clear_window_above_plasmon_eV": 0.58, "reflectance_percent": {"450 nm": 18, "550 nm": 11, "633 nm": 1, "650 nm": 1}, "permittivity_at_633_nm": {"ε1": 1.5, "ε2": 0.31}, "dip_in_reflectance": {"wavelength_nm": 650, "reflectance_percent": 1}, "interband_ε2": {"0.5 eV": 23, "0.75 eV": 5.1, "1 eV": 2.0, "1.25 eV": 0.93, "1.5 eV": 0.45, "2 eV": 0.08, "3 eV": 3.0, "5 eV": 5.0}, "colour_CIELAB": {"L*": 38, "a*": -14, "b*": -20, "C*": 25}, "sunlight_absorbed_by_an_opaque_piece_percent": 52, "daylight_through_a_10_nm_film_percent": 91, "width_of_hyperbolic_range_eV": 0.0, "absorption_of_a_small_sphere_in_water_um2_per_um3": {"400 to 700 nm": 5.9, "700 to 1350 nm": 35}, "mean_interband_ε2_from_800_to_2500_nm": 4.1}, "structure": {"cell": {"a": 5.329, "c": 10.676}, "sites": [["Cu", "4c", 0, 0.5, 0], ["Cu", "4e", 0, 0, 0.2477], ["Zn", "2a", 0, 0, 0], ["S", "8i", 0.2446, 0.2446, 0.3727]], "relaxed_in": "r²SCAN", "starting_structure": "a calculated one from the Alexandria database"}, "ground_state": {"method": "r²SCAN", "program": "dft", "energy_above_hull_meV_per_atom": 96, "magnetic_order": "none"}, "notes_on_the_results": {"notes": ["The free electrons' plasma energy is 4.07 eV (4.1 across c and 4.0 along c). With the transitions between bands, the lowest plasmon lies at 1.79 eV, where the mean ε₁ rises through zero and ε₂, with the free electrons' part, is 0.47. By axis, the lowest plasmons are: 1.79 eV across c and 1.78 eV along c.", "Up to 8 eV, the mean ε₂ of the transitions between bands has local peaks of 3.0 at 3.0 eV, 5.0 at 4.3 eV, 9.1 at 5.4 eV and 8.4 at 7.0 eV. It is already over 1 at 0.3 eV, the lowest energy that is looked at, so no onset is given. But it falls under 1 higher up. Counting only energies below 5 eV, it stays there longest from 1.23 eV, and that stretch ends at 2.37 eV. It stays under 1 from the plasmon up to 2.37 eV, which is a clear window of 0.58 eV.", "Between 0.5 and 5 eV, a small sphere of it in water absorbs with its most prominent peak at 1.49 eV, where its cross-section for each volume is 162 μm² per μm³ and ε is −3.4 + 0.95i. The sphere's plasmon needs ε₁ near −3.5 and a small ε₂.", "From 7.56 eV to 7.71 eV, ε₁ is negative for one polarisation and positive for another. But to count as hyperbolic it has to be larger in size than ε₂ in both, and no such range is 0.05 eV wide. Within that stretch it comes nearest at 7.66 eV, where ε is 0.24 + 5.5i across c and −0.22 + 5.6i along c."]}, "run_times": {"this_property": ["r²SCAN single point with independent-particle optics (9 atoms, 392 k-points, 196-point k-mesh for the optics, 103 bands, k·p interpolation between the k-points): 44 s on 4 vCPUs (AMD EPYC)."]}}